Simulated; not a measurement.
{"formula": "CaBi2MnO6", "space_group": "R3", "property": "lattice thermal conductivity", "of": {"temperature_K": 300}, "method": {"name": "the phonons' Boltzmann equation with three-phonon, four-phonon and isotope scattering but none by spins, and wave-like tunnelling between branches, on forces from r²SCAN+U", "program": "The DFT code, phono3py 4.13 and FourPhonon 1.3, with our own scripts for the force constants", "known_error": "In our test of r²SCAN near 300 K on 7 crystals with such strongly damped phonons, it was typically a factor of 1.4 from the measured value, and mostly too low. None of those was a metal or a magnet, or held hydrogen."}, "notes": ["The crystal is taken as perfectly ordered, and any mixing of its elements on one kind of site, as in a solid solution, would usually lower the conductivity, and greatly if their masses differ widely.", "The conductivity is a mean over directions, for the perfect lattice as it is at 0 K, whether or not that survives to this temperature.", "The force constants were fitted to the forces in 70 randomly displaced supercells, with Born charges found by perturbation theory with PBEsol+U, on the crystal as relaxed in that, with a U of 3.9 eV on Mn.", "The strongest bonds set the cubic forces' share, which says little of a loosely held atom.", "The carriers' medians are weighted by the heat that each mode carries, and that of the free path needn't be the product of the other two. These medians follow whichever modes still carry the heat, so more scattering can raise them.", "Branches are counted from the lowest at each wavevector.", "The phonons' mesh has 1,215 wavevectors, and a listed mode's share of the heat is that of all its equivalent wavevectors together. The modes nearest Γ also stand for the longer waves that the mesh misses, so their shares, and those of the lowest frequencies, depend on the mesh. The four-phonon rates are sampled at random, so the lifetime and share of a mode that is scattered mostly that way can be far off.", "Tunnelling between branches is in the conductivity, and is left out of the shares of the heat and of the medians.", "An element's sites are numbered in the order in which the structure lists them.", "The heat capacity and the diffusivity too are the vibrations' alone.", "Wavevectors q are in the reciprocal axes of the conventional cell.", "The vibrations are calculated without spin–orbit coupling, which can shift them with such heavy atoms.", "The remaining notes are on the crystal's structure and ground state.", "In our tests on oxides, the gap in r²SCAN with a U missed measured ones by 0.5 eV on average, and was about as often too wide as too narrow.", "With spin–orbit coupling a gap in r²SCAN+U is usually too narrow, so it needn't be nearer the real one than the gap without.", "r²SCAN+U can choose the wrong magnetic order, or give one to a crystal that really has none."], "caution": "Some of these results are doubtful; see the notes after them.", "structure": {"cell": {"a": 5.716, "c": 14.227}, "sites": [["Ca", "3a", 0, 0, 0], ["Bi", "3a", 0, 0, 0.2208], ["Bi", "3a", 0, 0, 0.7238], ["Mn", "3a", 0, 0, 0.5131], ["O", "9b", 0.0482, 0.77, 0.5992], ["O", "9b", 0.0914, 0.3421, 0.1113]], "relaxed_in": "r²SCAN+U (U = 1.7 eV on Mn)", "starting_structure": "a calculated one from the Alexandria database"}, "values": {"conductivity_W_per_m_K": 1.8, "conductivity_by_axis_W_per_m_K": {"a": 1.8, "b": 1.8, "c": 1.6}, "isotopically_pure_conductivity_W_per_m_K": 1.8, "conductivity_in_100_nm_grains_W_per_m_K": 1.5, "conductivity_by_axis_within_one_100_nm_grain_W_per_m_K": {"a": 1.6, "b": 1.6, "c": 1.3}, "frequency_below_which_heat_is_carried_in_100_nm_grains_cm-1": {"50%": 49, "90%": 234}, "percent_of_heat_by_the_lowest_three_branches_in_100_nm_grains": 71, "lattice_thermal_diffusivity_mm2_per_s": 0.7, "isochoric_heat_capacity_MJ_per_m3_K": 2.51, "heat_carriers": {"median_free_path_nm": 16, "median_speed_km_per_s": 2.2, "median_lifetime_ps": 5.9, "percent_of_heat_capacity_that_carries_half_the_heat": 0.53}, "frequency_below_which_heat_is_carried_cm-1": {"50%": 45, "90%": 200}, "percent_of_heat_by_frequency_cm-1": {"0 to 50": 60, "50 to 100": 24, "100 to 150": 3, "150 to 200": 4, "200 to 250": 3, "250 to 300": 2, "300 to 350": 1, "over 350": 4}, "percent_of_heat_by_branch": {"1": 17, "2": 31, "3": 29, "4": 2, "5": 2, "6": 4, "7 to 30": 15}, "modes_that_carry_the_most_heat": [{"branch": 3, "at": "q = (1/9, 0, 0)", "equivalent_wavevectors": 6, "frequency_cm-1": 37, "speed_km_per_s": 4.7, "lifetime_ps": 11, "percent_of_heat": 6.3}, {"branch": 3, "at": "q = (0, 1/9, 1/5)", "equivalent_wavevectors": 6, "frequency_cm-1": 45, "speed_km_per_s": 4.6, "lifetime_ps": 12, "percent_of_heat": 5.2}, {"branch": 3, "at": "q = (0, 0, 1/5)", "equivalent_wavevectors": 2, "frequency_cm-1": 20, "speed_km_per_s": 4.2, "lifetime_ps": 52, "percent_of_heat": 4.7}, {"branch": 2, "at": "q = (1/9, 0, 1/5)", "equivalent_wavevectors": 6, "frequency_cm-1": 23, "speed_km_per_s": 2.6, "lifetime_ps": 32, "percent_of_heat": 4.5}, {"branch": 2, "at": "q = (1/9, 0, 0)", "equivalent_wavevectors": 6, "frequency_cm-1": 19, "speed_km_per_s": 2.7, "lifetime_ps": 18, "percent_of_heat": 3.4}, {"branch": 1, "at": "q = (1/9, 0, 0)", "equivalent_wavevectors": 6, "frequency_cm-1": 16, "speed_km_per_s": 2.7, "lifetime_ps": 13, "percent_of_heat": 2.5}, {"branch": 3, "at": "q = (1/9, 0, 1/5)", "equivalent_wavevectors": 6, "frequency_cm-1": 39, "speed_km_per_s": 4.0, "lifetime_ps": 5.9, "percent_of_heat": 1.9}, {"branch": 1, "at": "q = (1/9, 0, 1/5)", "equivalent_wavevectors": 6, "frequency_cm-1": 21, "speed_km_per_s": 2.7, "lifetime_ps": 12, "percent_of_heat": 1.8}], "heat_capacity_weighted_anharmonic_linewidth_percent_of_frequency": 6.1, "cubic_forces_at_classical_thermal_displacements_percent_of_harmonic": 14, "four_phonon_percent_of_heat_carrying_phonons_scattering": 15, "tunnelling_percent_of_conductivity": 31}, "ground_state": {"method": "r²SCAN+U", "program": "dft", "energy_above_hull_meV_per_atom": 68, "magnetic_order": "antiferromagnetic"}, "notes_on_the_results": {"notes": ["The forces are those of the antiferromagnetic state that was calculated, at 0 K. Its spins then have less symmetry than the crystal, so the fit averages the force constants over their domains, and misses the harmonic forces by 0.7%. Heat that the spins carry is left out, and so is their scattering of phonons. That scattering would lower the lattice's part, above all where the spins are disordered. In our test at 300 K, MnF₂, MnO and MnTe, and NiO and Fe₂O₃ with a U, came out at 0.7 to 1.4 times their measured conductivities, but Cr₂O₃ at 3.4 times.", "The conductivity would be 14% higher without four-phonon scattering, and unchanged in the relaxation-time approximation.", "Our own correction for the longest sound waves, which phono3py's mesh samples poorly, gives 9% of the conductivity.", "The grains' walls are taken to scatter every phonon. The conductivity in grains includes 0.54 W/(m K) of tunnelling, which was calculated again with the walls' scattering added to the modes' widths. The values by axis within one grain include tunnelling.", "Tunnelling isn't calculated again for the mean values without four-phonon scattering and with one isotope of each element, but is held at 0.54 W/(m K).", "By the fitted force constants, the lowest optical mode at Γ is 76 cm⁻¹, moving the atoms mostly perpendicular to c, with 83% of its kinetic energy on Bi (49% on Bi2 and 34% on Bi1) and 10% on O; and the lowest mode of the waves that double the cell, at q = (1/2, 0, 1/2), is 43 cm⁻¹, with 69% of its kinetic energy on Bi (38% on Bi2 and 31% on Bi1) and 24% on O (14% on O1). A mode can be low because its atoms are heavy, so these shares needn't show which atom is held most loosely.", "At 300 K its phonons are strongly damped. Heat then also shifts their frequencies, which is left out, and can change the value by a third or more.", "A separate calculation of its harmonic spectrum, by frozen waves, found no imaginary mode at its own wavevectors."]}, "run_times": {"this_property": ["Drawing of randomly displaced supercells: 2 s on 4 vCPUs (AMD EPYC).", "r²SCAN+U single point, 74 runs (spin-polarised): from 17 s (60 atoms, 6 k-points) to 83 s (100 atoms, 12 k-points) on 16 vCPUs, summing to 53 min.", "PBEsol+U single point (20 atoms, 36 k-points, spin-polarised): 32 s on 4 vCPUs (AMD EPYC).", "PBEsol+U single point (20 atoms, 150 k-points, spin-polarised): 29 s on 16 vCPUs (AMD EPYC).", "PBEsol+U relaxation (20 atoms, 36 k-points, spin-polarised, 6 steps): 21 s on 16 vCPUs (AMD EPYC).", "PBEsol+U single point with band energies, 3 runs (20 atoms, 150 k-points, spin-polarised): from 24 s (bands at 15 k-points) to 60 s (bands at 132 k-points) on 16 vCPUs (AMD EPYC), summing to 1.9 min.", "PBEsol+U DFPT permittivity and Born charges with their ground state (20 atoms, 60 k-points, further k-points of its own for the field's response, spin-polarised): 73 s on 16 vCPUs (AMD EPYC).", "phono3py and FourPhonon, phonon Boltzmann transport with three-phonon scattering and randomly sampled four-phonon processes, after a fit of force constants to given forces (10 atoms, 1,215 three-phonon q-points): 4.8 min on 16 vCPUs (AMD EPYC).", "Together these used 16 vCPU-hours."]}}